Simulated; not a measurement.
{"formula": "Ba2LaMoO6", "space_group": "C2/m", "property": "Bader charges", "method": {"name": "r²SCAN+U (U = 2.7 eV on Mo), with Bader's analysis of the density", "program": "our DFT code", "known_error": "In our tests on over 100 crystals, our DFT code's and VASP's mean charges of an element differed by 0.01 e in the median, and by about 0.3 e at most, in perchlorates, where our DFT code's match a calculation with all the electrons."}, "notes": ["Sites are numbered by element in the order of the structure's list, and are given only where an element's atoms differ by 0.05 e or more.", "A Bader charge is not an oxidation state: in a salt it's usually smaller, and in an alloy it also counts how the atoms share the space.", "Our own script averages the atoms' charges, and gives any maximum of the density on a bond between two like atoms of a non-metal or metalloid to those atoms.", "The remaining notes are on the crystal's structure and ground state.", "The gap in r²SCAN+U may be too narrow, but a U on Mo or W can also open a gap in a crystal that is really a metal.", "r²SCAN+U can choose the wrong magnetic order, or give one to a crystal that really has none.", "A U can give moments to a compound with one d electron that really has none, as it does the metal SrVO₃, and VO₂, whose ions really pair."], "values": {"mean_charges_e": {"Ba": 1.58, "La": 2.08, "Mo": 2.66, "O": -1.32}, "charges_of_unlike_sites_e": {"O1": -1.28, "O2": -1.33}, "mean_basin_volumes_Å3": {"Ba": 23.6, "La": 17.7, "Mo": 9.3, "O": 14.3}}, "structure": {"cell": {"a": 10.439, "b": 6.105, "c": 6.167, "beta": 125.55}, "sites": [["Ba", "4i", 0.2472, 0, 0.7378], ["La", "2a", 0, 0, 0], ["Mo", "2d", 0, 0.5, 0.5], ["O", "4i", 0.2807, 0, 0.213], ["O", "8j", 0.0383, 0.2667, 0.3104]], "relaxed_in": "r²SCAN+U (U = 2.7 eV on Mo)", "starting_structure": "a guess, made by putting other elements into another crystal's structure, and relaxing or resizing it with learned potentials"}, "ground_state": {"method": "r²SCAN+U", "program": "our DFT code", "energy_above_hull_meV_per_atom": 16, "magnetic_order": "antiferromagnetic"}, "notes_on_the_results": {"notes": ["The remaining notes are on the crystal's structure and ground state.", "The crystal's relaxation began in space group P-1 with 10 atoms in the primitive cell, and ended within 0.03 Å of the higher symmetry of space group C2/m."]}, "run_times": {"this_property": ["Our DFT code, r²SCAN+U single point with Bader charges (20 atoms, 108 k-points, spin-polarised): 88 s on 16 vCPUs (Intel Xeon)."]}}